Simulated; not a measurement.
{"formula": "Ti3NiPt2", "space_group": "Cmmm", "property": "magnetic ground state among collinear orders", "method": {"name": "r²SCAN", "program": "dft", "known_error": "On metals with no moment on V to Ni or in an f shell in our tests, it told rightly whether a magnet has a net moment or is an antiferromagnet in 4 of 7, gave moments to 7 of 18 that have no magnetic order, and made weak magnets' moments several times too large. Its competing phases and elements may have used any of our builds. Put on one zero, their energies agreed within 0.13 meV per atom in nine of ten, but about one magnetic run in fifty ended in another state."}, "notes": ["The moments are spins alone, and a site's is that within a sphere whose radius is about 0.4 of its atom's shortest bond.", "A label such as Ti1 counts that element's sites, in the structure's order.", "The values with spin–orbit coupling rest on a further run, with no atom moved and the spins started along c. All the others leave it out.", "r²SCAN can give a metal moments that are too large, or that the real one lacks, and can choose the wrong order."], "caution": "Some of these results are doubtful; see the notes after them.", "values": {"magnetic_order": "antiferromagnetic", "kind_of_order_is_decided_in_this_method": true, "net_moment_μB_per_formula_unit": 0.0, "site_moments_μB": {"Ti1": [0.57, -0.57], "Ti2": [0.55, -0.55]}, "with_spin_orbit": {"sizes_of_spin_moments_μB": {"Ti": 0.55}}, "without_it_on_the_same_k_points": {"sizes_of_spin_moments_μB": {"Ti": 0.55}}, "list_of_orders": [{"order": "the ground state's order (spins opposed in none of the Ti1–Ti2 pairs at 2.74 Å, none of the Ti2–Ti2 pairs at 2.85 Å and all of the Ti1–Ti1 pairs at 3.81 Å)", "energy_meV_per_magnetic_atom": -9.3}, {"order": "parallel spins", "energy_meV_per_magnetic_atom": 0}, {"order": "spins opposed in none of the Ti1–Ti2 pairs at 2.74 Å, all of the Ti2–Ti2 pairs at 2.85 Å and all of the Ti1–Ti1 pairs at 3.81 Å", "energy_meV_per_magnetic_atom": 9.5}]}, "structure": {"cell": {"a": 3.927, "b": 11.779, "c": 3.809}, "sites": [["Ti", "2a", 0, 0, 0], ["Ti", "4i", 0, 0.3378, 0], ["Ni", "2c", 0.5, 0, 0.5], ["Pt", "4j", 0, 0.1631, 0.5]], "relaxed_in": "r²SCAN", "starting_structure": "a calculated one from the Alexandria database"}, "ground_state": {"method": "r²SCAN", "program": "dft", "energy_above_hull_meV_per_atom": 47}, "notes_on_the_results": {"notes": ["By their coarse meshes of k-points, the list's energies can be several meV off.", "Spins are parallel out to 2.85 Å, and opposed in all of the Ti1–Ti1 pairs at 3.81 Å and in 2/3 of the Ti2–Ti2 pairs at 3.81 Å. The spins form alternating (001) layers, 3.8 Å apart.", "This is the lowest state found from 14 collinear starts. The list's distances and energies, per Ti, are from rougher runs with fewer k-points, on the structure relaxed from parallel spins. With the full k-points, and relaxed only where that promised a gain, this state lies 8.7 meV per Ti below parallel spins. Relaxing this order promised next to no gain, so its structure is the one to which the parallel start relaxed. The list leaves out further states, from +11.9 up."]}}